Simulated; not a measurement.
{"formula": "TbTmMgS4", "space_group": "Imma", "property": "relaxed structure and formation energy", "method": {"name": "r²SCAN", "program": "our DFT code", "known_error": "On compounds of trivalent lanthanides with 4f in the core in our tests, it missed measured volumes by 1.5% and five formation enthalpies by 0.1 eV per atom on average. Its competing phases and elements may have used any of our builds. Put on one zero, their energies agreed within 0.13 meV per atom in nine of ten, but about one magnetic run in fifty ended in another state."}, "notes": ["A learned potential took the relaxation's first steps, and DFT finished it. No distortion of lower symmetry was looked for, except any that an order of spins or orbitals brings, so the crystal may be unstable against one.", "The hull is built from a list of measured and predicted phases of these elements, in the same method. Most of those were relaxed by a learned potential and then loosely by DFT, which in a few left the potential's cell as it was.", "A label such as S1 counts that element's sites, in the structure's order.", "Our list of phases has no other structure of this formula, so none was compared.", "Tb and Tm are calculated as trivalent, with their 4f electrons held in the core, so those moments and levels are left out. Their PAW files are pslibrary's, regenerated with an added f projector that was set by agreement with VASP.", "Holding 4f in the core leaves false steps in formation energy from one lanthanide to the next. The energy above the hull mostly cancels these steps. A frozen 4f shell overstates the lanthanides' contraction. In our r²SCAN tests against measured cells, insulators' volumes were typically 2% too large with Pr or Nd and 1 to 2% too small with Dy to Tm, against 0.5% too large with Y, La or Lu. Tm's empty 4f level may really lie below the conduction band, and narrow the gap.", "The gap in r²SCAN is usually too narrow, unless a real 4f level lies inside it."], "values": {"formation_energy_eV_per_atom": -2.192, "energy_above_hull_meV_per_atom": 11, "band_gap_eV": 2.26, "gap_is_direct": true, "least_direct_gap_eV": 2.26, "density_g_per_cm3": 4.68, "volume_Å3_per_atom": 24.35, "magnetic_order_without_4f_moments": "none", "dimensions_of_bonding": 3, "is_polar": false, "nearest_neighbours_Å": {"Mg–S": 2.48, "Tm–S": 2.7, "Tb–S": 2.74}, "neighbours": {"Tb": "6 S at 2.74 Å [TbS₆ octahedron, angles 87 to 93°]", "Tm": "6 S at 2.70 Å [TmS₆ octahedron]", "Mg": "4 S (2 at 2.48 and 2 at 2.50 Å) [MgS₄ tetrahedron]", "S1": "1 Mg at 2.50 Å, 2 Tm at 2.70 Å and 1 Tb at 2.74 Å", "S2": "1 Mg at 2.48 Å, 1 Tm at 2.70 Å and 2 Tb at 2.74 Å"}, "shortest_distances_of_other_pairs_Å": {"Tm–Tm": 3.91, "Tb–Tm": 3.92, "Tb–Tb": 3.93}, "lowest_mixture_of_other_formulas": [{"formula": "Tm2MgS4", "space_group": "Fd-3m", "share_of_atoms": 0.5, "formation_energy_eV_per_atom": -2.206, "structure_is_from": "the Materials Project"}, {"formula": "Tb2S3", "space_group": "Pnma", "share_of_atoms": 0.357, "formation_energy_eV_per_atom": -2.41, "structure_is_from": "the Materials Project"}, {"formula": "MgS", "space_group": "Fm-3m", "share_of_atoms": 0.143, "formation_energy_eV_per_atom": -1.677, "structure_is_from": "the Materials Project"}], "energy_above_that_mixture_meV_per_atom": 11}, "structure": {"cell": {"a": 7.82, "b": 7.862, "c": 11.091}, "sites": [["Tb", "4a", 0, 0, 0], ["Tm", "4c", 0.25, 0.25, 0.25], ["Mg", "4e", 0, 0.25, 0.6251], ["S", "8h", 0, 0.0125, 0.2473], ["S", "8i", 0.2434, 0.25, 0.007]], "relaxed_in": "r²SCAN", "before_relaxation": {"source": "a calculated one from the Alexandria database", "space_group": "Imma", "cell": {"a": 7.854, "b": 7.896, "c": 11.141}, "sites": [["Tb", "4a", 0, 0, 0], ["Tm", "4c", 0.25, 0.25, 0.25], ["Mg", "4e", 0, 0.25, 0.6251], ["S", "8h", 0, 0.0125, 0.247], ["S", "8i", 0.2429, 0.25, 0.0071]]}}, "notes_on_the_results": {"notes": ["Through its 6 S, Tb shares edges with 2 Tb and 4 Tm, and corners with 6 Mg. Through its 6 S, Tm shares edges with 4 Tb and 2 Tm, and corners with 6 Mg. Through its 4 S, Mg shares corners with 6 Tb and 6 Tm.", "The formation energy is relative to hcp Tb (taken without spin, though weak 5d moments would lower that metal by about 20 meV per atom in r²SCAN with 4f frozen), hcp Tm (taken without spin, though weak 5d moments would lower that metal by about 25 meV per atom in r²SCAN with 4f frozen), hcp Mg and orthorhombic S₈.", "No moments survive from a start with parallel spins.", "The band gap is direct, at Γ."]}, "run_times": {"relaxation_and_ground_state": ["The learned potential PET-OMat, first guess at the structure, which DFT may not use (14 atoms): 8 s on 4 vCPUs (Intel Xeon).", "Our DFT code, r²SCAN single point, 2 runs (14 atoms): 10 s (3×3×3 k-mesh, spin-polarised) and 20 s (5×5×5 k-mesh) on 4 vCPUs (Intel Xeon).", "Our DFT code, r²SCAN relaxation (14 atoms, 3×3×3 k-mesh, 5 steps): 11 s on 4 vCPUs (Intel Xeon).", "Our DFT code, r²SCAN single point with band energies (14 atoms, 3×3×3 k-mesh, bands at 54 k-points): 9 s on 16 vCPUs (Intel Xeon).", "Our DFT code, r²SCAN single point with band energies (14 atoms, 3×3×3 k-mesh, bands at 4 k-points): 8 s on 4 vCPUs (Intel Xeon).", "Together these used 6.2 vCPU-minutes."]}}